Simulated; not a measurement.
{"formula": "Cs3NaIn2Br6", "space_group": "C2/m", "property": "spin–orbit splittings at the band edges", "method": {"name": "r²SCAN with spin–orbit coupling", "program": "dft", "known_error": "In our tests on 11 semiconductors with no atom heavier than tellurium, r²SCAN's split-off energies were typically 5% under the measured ones (in Carrier and Wei, arXiv:cond-mat/0403409), while its gaps are usually too narrow, and its spin splittings have had only one test against measurement (Sakano et al., arXiv:1205.3005)."}, "notes": ["The bands, and so the gap, were made self-consistent with spin–orbit coupling, with no atom moved.", "The crystal has an inversion, which with time reversal keeps every level twofold, so no band's spins are split.", "Coordinates of k are in the reciprocal axes of the conventional cell.", "The remaining notes are on the crystal's structure and ground state.", "The gap of a halide in r²SCAN+rVV10 is typically 25 to 35% too narrow, by our tests."], "structure": {"cell": {"a": 8.365, "b": 14.321, "c": 8.236, "beta": 109.46}, "sites": [["Cs", "2a", 0, 0, 0], ["Cs", "4g", 0, 0.3231, 0], ["Na", "2d", 0, 0.5, 0.5], ["In", "4h", 0, 0.1637, 0.5], ["Br", "4i", 0.2618, 0, 0.7229], ["Br", "8j", 0.2244, 0.3438, 0.7079]], "relaxed_in": "r²SCAN+rVV10", "starting_structure": "a calculated one from the Alexandria database"}, "values": {"r²SCAN_gap_without_the_coupling_eV": 2.95, "r²SCAN_gap_with_the_coupling_eV": 2.92, "valence_top_at": "near k = (0.1, 0, −0.29)", "conduction_bottom_at": "zone-boundary point k = (0, 0, 0.5)", "valence_spin_splitting_meV": 0, "valence_spin_splitting_coefficient_α_eV_Å": 0, "conduction_spin_splitting_meV": 0, "conduction_spin_splitting_coefficient_α_eV_Å": 0}, "ground_state": {"method": "r²SCAN+rVV10", "program": "dft", "energy_above_hull_meV_per_atom": 85, "magnetic_order": "none"}, "notes_on_the_results": {"notes": ["Without the coupling, neither edge is a threefold level that lies clear of the other bands, so no split-off energy is given."]}, "run_times": {"this_property": ["r²SCAN single point, 2 runs (12 atoms): 18 s (3×3×3 k-mesh) and 39 s (100 k-points) on 4 vCPUs (Intel Xeon).", "r²SCAN single point with band energies (12 atoms, 3×3×3 k-mesh, bands at 75 k-points): 11 s on 16 vCPUs (AMD EPYC).", "r²SCAN single point with band energies, 2 runs (12 atoms, 3×3×3 k-mesh): 9 s (bands at 10 k-points) and 17 s (bands at 17 k-points) on 4 vCPUs.", "r²SCAN+SOC single point with band energies (12 atoms, 3×3×3 k-mesh, with a search for the band edges over many further k-points): 20 s on 16 vCPUs (Intel Xeon).", "Together these used 14 vCPU-minutes."]}}